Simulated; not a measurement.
{"film": "CoSi", "face": "CoSi(100)", "precursor": "CoCp2", "co_reactants": ["SiCl4", "H2"], "abbreviations": {"CpH": "cyclopentadiene, C5H6", "Cp": "cyclopentadienyl, C5H5"}, "about": "A calculated cycle of thermal atomic layer deposition (ALD), in growth on one face of the film itself, so it says nothing of nucleation on another material. Its values are calculated, and use a measurement only where they say so. The precursor and the process may never have been tried, and volatility wasn't calculated. * marks an adsorbed species, (g) a gas and (s) a solid. Formulas show which atoms are joined, and no multiple bonds.", "caveat": "In rev-vdW-DF2's tests of this slab with Cl, CO and an adatom, a finer k-mesh than the energies' moved an energy of adsorption by up to 0.008 eV (0.5%), a wider cell (where the site was the same) by 0.005 eV (0.3%), and more held layers by 0.01 eV (0.7%), where the percentages are of those energies' mean size. The clean slab has no moment in rev-vdW-DF2, but r²SCAN+rVV10 has a magnetic state that is 20 meV an atom lower, which isn't used.", "series": ["Thermal ALD on CoSi(100) with SiCl4 and then H2, in which the metal's precursor changes", "Thermal ALD on CoSi(100) from CoCp2, in which the co-reactant changes", "Thermal ALD from CoCp2 and SiCl4 and then H2, in which the film or its face changes"], "conditions": "CoCp2 at 10 Pa for 2 s, then SiCl4 at 100 Pa for 10 s, then H2 at 100 Pa for 10 s, each followed by 5 s in vacuum.", "method": {"slab": "The slab was cut from the crystal at rev-vdW-DF2's lattice (a = 4.419 Å), and is 7.5 Å thick, with its lowest 50% of atoms held and Co and Si outermost. In rev-vdW-DF2 it had the lowest surface energy, by only 1 to 3%, of 29 endings of 6 low-index faces that aren't polar, each in its smallest cell, at chemical potentials midway between those of the film's equilibria with its two neighbouring solids.", "dft": "Plane-wave PAW DFT in our DFT code. Each adsorbed fragment and each step was calculated alone on a slab about 11 to 14 Å wide. Learned potentials proposed poses and paths, and rev-vdW-DF2 gave the structures and the adsorbates' harmonic vibrations. r²SCAN+rVV10, optB88-vdW and RPBE are single points on those. optB88-vdW is close kin to rev-vdW-DF2, so their agreement shows little. RPBE has no dispersion, and can leave a molecule unbound on those structures, which acts as a false barrier to its landing, so its kinetics means little for bulky precursors. r²SCAN+rVV10 would make this slab a magnet, so for states with a moment it ran without spin, and rev-vdW-DF2's change with spin was added. ", "network": "The steps were listed by rule: the loss of each ligand, the scissions of small fragments, chosen transfers of H and of ligands, and the ways to volatile products. A step outside that list may be faster. A metal complex or silane that any of our cycles doses is taken only in the pose in which it lands, even where a step makes it on the face. Some have a form that is lower by 0.2 to about 2 eV, so such a step can be far too slow. A larger ligand breaks down only by the one or two routes that a rough search with the learned potential PET-MAD found easiest, and takes H in one order. That choice matters: for one Ru precursor, adding other cycles' carbon fragments cut the growth 7 to 600 times, and the precursor's own deposition thousands of times.", "rates": "Harmonic transition-state theory, on the adsorbates' own modes less a saddle's lowest, with those under 50 cm⁻¹ raised to that, and ideal gases with their full entropy. There's no tunnelling, and equivalent paths count once. Diffusion and a molecule's landing in its adsorbed state are assumed to have no barrier. An atom joins or leaves a solid, with no barrier, as a bare adatom. On a flat face a lone one usually lies well above the solid, so the last ligand may leave more easily at a real step or island. A metal atom can also do so with one of the face's O, as at a kink, and in a further run with one halogen. Either can give etching, which may or may not be real. Where DFT's layers of a compound film's own elements, or of Al or Zn, gather into islands, atoms also pass straight between those and the solids, which can speed etching as well as growth, though a step's values are a lone adatom's. Other atoms first have to leave theirs.", "simulation": "Our own mean-field rate equations, with 15 sites a nm² and nothing fitted to measurements, ran from the clean face for up to 100 cycles. Residues can go on building up for thousands, so even a growth that isn't marked as still changing may later fall, or stop. By-products never return, one with a metal, Si or B but no C or H leaves no faster than its vapour pressure in that functional allows (where it isn't also a reactant, and the calculated solids and 100 Pa of O2 can make it up; RPBE's is often many powers of ten above the others', and can give false etching), and the face keeps its structure. In a cycle, residues stay on top and block the face, and a solid that their chemical potentials favour is only noted. The precursor was also run by itself, on the steps that all its cycles on this face share, and once more with its metal's carbides, nitrides, oxides and phosphides free to grow and one atomic layer of the film within reach. Any carbon of its own can also become graphite, with no barrier, in a third such run, and in no other. In those three its own O, and its N except on a nitride, are crowded as its other fragments are. No other solid has a surface of its own, so the model can miss the growth of an oxide that ends a real window. The cycles ended sooner only where they repeated exactly, or were very slow to integrate. Any others are marked as still changing if their deposit varied by over 5% plus 0.005 atoms a nm² in the last 30, unless they swing. A swing's mean can depend on the time steps. The metal and each calculated compound of the film's two elements can grow, with no barrier to nucleation or to mixing, though a bare metal atom reaches a compound only through its pure solid, and one atomic layer of the earlier film can react in each cycle, or in the whole of a reactant's run by itself. Many windows rest on that depth. Si or B that nothing takes up stays adsorbed, so its dose limits itself by assumption. Bare foreign adatoms that are under 1e-20 a site name no solid, unless the face also holds islands of them, or bare carbon chains.", "crowding": "A fragment's binding weakens as in DFT's layers of it, or of one with the same two or more atoms other than H, and steeply beyond the densest, which a small cell can make too sharp for a large ligand. Any other, and NH3, is raised by the layer's spreading pressure times its van der Waals footprint, and if it's volatile by at most its binding. Any attraction in DFT's layers is left out, unless single atoms gather into islands. A gas with a calculated vapour pressure counts as volatile above 1e-4 Pa, a sharp switch that can itself start or stop the growth. Only this cycle's own layers lend their curves, so another cycle on this face may crowd the same fragment differently. A molecule that may lie on top of the layer takes almost no room, so one that evaporates slowly can pile up past a layer. A metal complex's saddle is raised as its reactants are, and any other by the mean of its two sides. There are no hydrogen bonds between unlike species, so NH3 and H2O are hindered too much. In 5678 of our rev-vdW-DF2 calculations of a fragment or a saddle in a layer of another, made after this rule was chosen, the mean rise was 0.52 eV, and 0.80 eV by this rule, whose mean error was 0.50 eV (77% of the rises' mean size). 40% of those layers were of O, CO, Cl or F, and 75% on pure metals. A full layer can jam, since a step's products need their whole size in it, which can give a false lack of growth. Growth can be very sensitive to those sizes: making one residue 7% smaller cut one cycle's a hundredfold, and giving fragments that differ only in H their own sizes, in place of one, moved some onsets by over 200 K, in several functionals alike. The model also assumes that H crowds only H, that bare metal atoms crowd only each other, that a co-reactant's own O, N, halogen, Si, B, Al or Zn species crowd only each other (but for O beside a halide or oxide precursor), and that all the rest crowd each other. In DFT's layers those groups do crowd each other. The assumption stands in for a real layer's defects and for reactions on top of it, so the groups' amounts can add up to more than a real face holds. One further run has a single group. Where a layer was calculated in two cells, and its lone fragment binds more strongly in the wider one than in the narrower, that gain is left out, as is any smaller repulsion."}, "checks_against_measurements": ["This model missed our pass mark against published processes (70% of each outcome right, and temperatures within 50 K, better than guessing their median and 75% in order). So did an earlier version, whose cases guided its changes. It ran at its own doses, on flat faces, and is fitted to no case, but wasn't built blind to any. Growth counted, self-limited or not, at any temperature that the paper tried, unless one foreign solid stayed favoured. The figures are rev-vdW-DF2's. Its new cases are too few for a pass. Of 6 processes that grew the metal, it grew it in 3, but all of those are just old cases with one more dose. In 6 that grew an oxide or a nitride, it grew no metal, but nothing else either. For 7 precursors, its temperatures of decomposition were a mean 219 K from the published ones (42% of the absolute temperature; +162 K with its sign), or 120 K (23%; +40 K) if their carbon can become graphite, against 85 K for guessing their median. Many of the published ones are only upper bounds, and one is disputed. On the old cases, which are no test of the changes, it grew the metal in 19 of the 24 that did (RPBE in 4, and rev-vdW-DF2 in 2 if every adsorbate crowds every other), and wrongly in 3 of the 11 that didn't. It was off by 78 K (16%; +58 K) in 18 lowest reported temperatures of growth, against 47 K for guessing, and by 267 K (50%; +255 K) in 8 of decomposition, or 126 K (24%; +37 K) with graphite, against 86 K. Temperatures outside 50 to 650 °C count as those ends, and without graphite 9 of the 15 precursors didn't decompose below 650 °C. Most of the processes that grew the metal burn the ligands of Ru, Rh or Ir, and none confirms the model's growth from a chloride, or of a silicide or an aluminide.", "Against the tabulated enthalpies of 26 whole reactions of 12 precursors (halides, carbonyls and RuO₄), for each molecule of precursor, the mean absolute error was 1.57 eV (47% of the mean size) in rev-vdW-DF2, 1.59 (47%) in r²SCAN+rVV10, 1.94 (57%) in optB88-vdW and 1.76 (52%) in RPBE. Every one was too far uphill in every method, so the methods' spread doesn't show this error. VASP repeated three of them in all but RPBE, and was a further 0.05 to 0.36 eV uphill (2% to 13% of the error). In rev-vdW-DF2, 93 differences between them of over 0.3 eV (5.1 on average) were 15% off, and 95% had the right sign. So rev-vdW-DF2 missed our pass mark (0.5 eV and 15%). For 3 that burn two precursors' ligands, the mean absolute error was 5.53 eV (8.9% of the mean size) in rev-vdW-DF2, 4.46 (7.1%) in r²SCAN+rVV10, 5.67 (9.1%) in optB88-vdW and 4.88 (7.8%) in RPBE. So rev-vdW-DF2 missed our pass mark (the same).", "Against 15 barriers of small molecules on Ru, Rh, Ir and NiAl, derived from measurements (three are those of functionals that match molecular beams, one of them RPBE), the mean absolute error was 0.41 eV (46% of the mean size) in rev-vdW-DF2, 0.50 (55%) in r²SCAN+rVV10, 0.35 (39%) in optB88-vdW and 0.16 (18%) in RPBE. On average rev-vdW-DF2 put the 7 from the gas 0.56 eV (77%) too low, the 5 splittings on the surface 0.29 eV (31%) too low and the 3 recombinations 0.28 eV (22%) too high. In rev-vdW-DF2, 29 differences between them of over 0.2 eV (0.87 on average) were 58% off, and 86% had the right sign. So rev-vdW-DF2 missed our pass mark (0.2 eV and 25%, with differences under 50% off and 85% right in sign). RPBE met it. Trends between faces are barely tested. No measured case had a halogen, a precursor or a large ligand, or was on Mo or a silicide.", "Against 9 binding energies of H, O and small molecules on Ru, Rh and Ir, derived from measurements, the mean absolute error was 0.33 eV (29% of the mean size) in rev-vdW-DF2, 0.49 (43%) in r²SCAN+rVV10, 0.33 (29%) in optB88-vdW and 0.29 (25%) in RPBE. In rev-vdW-DF2, all of them were too strong. RPBE's error is mostly that of NH₃ and two alkanes, which it binds too weakly or not at all. In rev-vdW-DF2, 7 differences between them of over 0.2 eV (0.61 on average) were 25% off, and 100% had the right sign. So rev-vdW-DF2 missed our pass mark (0.2 eV and 25%, with differences under 50% off and 85% right in sign). Trends between faces are barely tested. No measured case had a halogen, a precursor or a large ligand, or was on Mo or a compound."], "this_network": {"fragments": 76, "steps": {"with a saddle": 97, "with no saddle on their lowest proposed path": 1, "with an estimated top": 2, "dropped, since a fragment of theirs falls apart by itself": 1}, "layers": 14}, "how_steps_are_given": "Each functional's list is the reaction energy and the barrier (electronic, in eV), and log10 of the rate constant per second at 200, 300 and 400 °C. All are for the bare face, and count from reactants that lie apart, so crowding changes them. A rate is the constant times each reactant's coverage, and a landing's is for one site at its dose's pressure. The bonds and the prefactor are rev-vdW-DF2's, and the prefactor goes with the electronic barrier at 300 °C. The lists of fastest steps rank only scissions, chosen transfers and desorption, and not additions or most other reverse steps, which may be faster.", "cycle": {"simulation": "rev-vdW-DF2's at 375 °C", "outcome": "self-limited growth", "its last cycle's balance for each Co atom, to two figures, without traces but with side reactions, which an endless supply of gas can make huge": "CoCp2(g) + 0.96 SiCl4(g) + 3.8 H2(g) → 0.047 Co2Si(s) + 0.91 CoSi(s) + 1.6 CpH(g) + 0.35 C2H4(g) + 0.43 C2H2(g) + 0.47 CH4(g) + 3.8 HCl(g)", "route": "One closed route along that cycle's net flows, for one unit of CoSi. Others run beside it, so its net reaction needn't be the balance.", "net": {"reaction": "CoCp2(g) + SiCl4(g) + 3 H2(g) → CoSi(s) + 2 CpH(g) + 4 HCl(g)", "electronic energy, and free energy at 200, 300 and 400 °C with each gas at 1 bar, in eV": {"rev-vdW-DF2": [1.39, 0.64, 0.45, 0.27], "r²SCAN+rVV10": [1.85, 1.1, 0.91, 0.73], "optB88-vdW": [1.71, 0.96, 0.77, 0.59], "RPBE": [1.09, 0.34, 0.15, -0.03]}, "agreement": "The functionals agree on the sign at 300 °C, where they differ by up to 0.76 eV, or 133% of its mean size.", "by_other_methods": {"about": "Enthalpy at 298 K, partly from measurement. The gases and the solid's free atoms are in each method, in Gaussians, with rev-vdW-DF2's vibrations. The atoms condense by their elements' measured enthalpies of sublimation (CRC Handbook, 2000), and a compound forms from its elements in rev-vdW-DF2. It has no spin–orbit coupling, whose lowering of a heavy atom would put deposition further downhill. No rate or simulation uses it. Against the tabulated enthalpies of 12 reductions of gaseous halides and oxides by H₂, the mean absolute error was 0.46 eV (20% of the mean size) in ωB97M-V, 0.55 (23%) in ωB97M(2) and 0.35 (15%) in CCSD(T). So ωB97M-V missed our pass mark (0.5 eV and 15%). On the 26 reactions by which the slabs' methods were checked, the mean absolute error was 0.72 eV (21% of the mean size) in ωB97M-V, 0.85 (25%) in ωB97M(2) and 0.32 (9.4%) in CCSD(T). On the 3 that burn ligands, the mean absolute error was 1.68 eV (2.7% of the mean size) in ωB97M-V, 1.68 (2.7%) in ωB97M(2) and 0.32 (2.1%) in CCSD(T) (on the 1 that gave a value). No scored case had Rh or Ir. The double hybrid ωB97M(2) can break down on Ni and Co complexes: it gives 4.0 eV for Ni(CO)4 → Ni + 4 CO, over twice CCSD(T)'s 1.9. No scored case had Co.", "enthalpy_at_25_°C_eV": {"ωB97M-V": 1.07, "ωB97M(2)": 2.7}}}, "doses": [{"dose": "CoCp2", "sum": "CoSi(s) + CoCp2(g) → Co2Si(s) + 2 cyclo[CCCHCHCH]* + 2 H2(g)", "steps": [{"step": "CoCp2(g) → CoCp2*", "rev-vdW-DF2": [-1.41, 0.0, 3.8, 3.7, 3.7], "r²SCAN+rVV10": [-1.33, 0.0, 3.8, 3.7, 3.7], "optB88-vdW": [-1.4, 0.0, 3.8, 3.7, 3.7], "RPBE": [-0.28, 0.0, 0.6, 0.4, 0.2]}, {"step": "CoCp2* → Co(cyclo[CCHCHCHCH])(Cp)* + H*", "rev-vdW-DF2": [-1.28, 0.2, 11.4, 11.6, 11.7], "r²SCAN+rVV10": [-1.45, 0.09, 12.6, 12.6, 12.6], "optB88-vdW": [-1.04, 0.24, 11.0, 11.2, 11.4], "RPBE": [-0.05, 0.39, 9.4, 9.9, 10.3], "bonds_at_the_saddle": "C–H 1.55 Å", "log10_prefactor": 13.3}, {"step": "Co(cyclo[CCHCHCHCH])(Cp)* → Co(Cp)* + cyclo[CCHCHCHCH]*", "rev-vdW-DF2": [-0.3, 0.86, 4.2, 5.8, 6.9], "r²SCAN+rVV10": [-0.34, 0.98, 2.9, 4.7, 6.0], "optB88-vdW": [-0.43, 0.73, 5.5, 6.9, 7.9], "RPBE": [-0.71, 0.45, 8.4, 9.3, 9.9], "bonds_at_the_saddle": "Co–C 2.55 Å", "log10_prefactor": 13.3}, {"step": "Co(Cp)* → Co(cyclo[CCHCHCHCH])* + H*", "rev-vdW-DF2": [0.63, 0.87, 4.4, 5.8, 6.8], "r²SCAN+rVV10": [0.63, 0.87, 4.5, 5.9, 6.9], "optB88-vdW": [0.67, 0.96, 3.6, 5.1, 6.2], "RPBE": [0.76, 1.04, 2.7, 4.4, 5.6], "bonds_at_the_saddle": "C–H 1.75 Å", "log10_prefactor": 13.5}, {"step": "Co(cyclo[CCHCHCHCH])* → Co* + cyclo[CCHCHCHCH]*", "note": "Its lowest proposed path had no saddle. Any further barrier is the height of a pose on that path over the lowest one.", "rev-vdW-DF2": [1.32, 2.02, -6.6, -2.8, -0.1], "r²SCAN+rVV10": [1.53, 2.31, -9.6, -5.3, -2.3], "optB88-vdW": [1.29, 1.92, -5.5, -1.9, 0.6], "RPBE": [1.28, 1.76, -3.8, -0.5, 1.9], "log10_prefactor": 15.0}, {"step": "cyclo[CCHCHCHCH]* → cyclo[CCCHCHCH]* + H*", "times": "2", "rev-vdW-DF2": [0.58, 0.73, 7.0, 8.0, 8.8], "r²SCAN+rVV10": [0.56, 0.69, 7.5, 8.4, 9.1], "optB88-vdW": [0.7, 0.89, 5.3, 6.6, 7.6], "RPBE": [0.79, 1.02, 3.9, 5.5, 6.6], "bonds_at_the_saddle": "C–H 1.80 Å", "log10_prefactor": 14.5}, {"step": "2 H* → H2*", "times": "2", "rev-vdW-DF2": [-0.21, 0.22, 11.6, 12.0, 12.3], "r²SCAN+rVV10": [-0.26, 0.16, 12.2, 12.5, 12.7], "optB88-vdW": [-0.2, 0.26, 11.1, 11.6, 11.9], "RPBE": [-0.21, 0.26, 11.1, 11.6, 11.9], "bonds_at_the_saddle": "H–H 1.97 Å", "log10_prefactor": 13.9}, {"step": "H2* → H2(g)", "times": "2", "rev-vdW-DF2": [0.66, 0.66, 8.5, 9.6, 10.3], "r²SCAN+rVV10": [0.83, 0.83, 6.6, 8.0, 9.0], "optB88-vdW": [0.59, 0.59, 9.2, 10.2, 10.8], "RPBE": [0.44, 0.44, 10.8, 11.5, 11.9], "log10_prefactor": 15.3}, {"step": "Co* → Co(s)", "note": "r²SCAN+rVV10's energy is left out, since the adatom's borrowed change with spin wouldn't cancel against the solid's own. That functional's simulation still uses it.", "reaction_energy_eV": {"rev-vdW-DF2": -1.12, "optB88-vdW": -1.08, "RPBE": -0.96}}, {"step": "2 CoSi(s) → Co2Si(s) + Si*", "reaction_energy_eV": {"rev-vdW-DF2": 0.94, "r²SCAN+rVV10": 0.9, "optB88-vdW": 0.84, "RPBE": 0.96}}, {"step": "Co(s) + Si* → CoSi(s)", "reaction_energy_eV": {"rev-vdW-DF2": -1.09, "r²SCAN+rVV10": -0.94, "optB88-vdW": -1.0, "RPBE": -1.05}}]}, {"dose": "SiCl4", "sum": "Co2Si(s) + SiCl4(g) → 2 CoSi(s) + 4 Cl*", "steps": [{"step": "SiCl4(g) → SiCl4*", "rev-vdW-DF2": [-0.63, 0.0, 4.8, 4.8, 4.7], "r²SCAN+rVV10": [-0.74, 0.0, 4.8, 4.8, 4.7], "optB88-vdW": [-0.71, 0.0, 4.8, 4.8, 4.7], "RPBE": [0.26, 0.26, -1.6, -0.9, -0.3]}, {"step": "SiCl4* → SiCl3* + Cl*", "rev-vdW-DF2": [-1.24, 0.52, 7.2, 8.1, 8.8], "r²SCAN+rVV10": [-1.22, 0.64, 5.9, 7.1, 7.9], "optB88-vdW": [-1.18, 0.57, 6.7, 7.7, 8.5], "RPBE": [-0.98, 0.82, 4.1, 5.6, 6.6], "bonds_at_the_saddle": "Si–Cl 2.10 Å", "log10_prefactor": 12.7}, {"step": "SiCl3* → SiCl2* + Cl*", "rev-vdW-DF2": [0.05, 0.12, 11.6, 11.9, 12.0], "r²SCAN+rVV10": [-0.08, 0.09, 11.9, 12.1, 12.2], "optB88-vdW": [0.19, 0.19, 11.1, 11.5, 11.9], "RPBE": [0.22, 0.22, 10.8, 11.3, 11.6], "bonds_at_the_saddle": "Cl–Si 2.69 Å", "log10_prefactor": 12.9}, {"step": "SiCl2* → SiCl* + Cl*", "rev-vdW-DF2": [-0.06, 0.23, 10.1, 10.5, 10.8], "r²SCAN+rVV10": [0.01, 0.23, 10.1, 10.5, 10.8], "optB88-vdW": [-0.06, 0.22, 10.2, 10.6, 10.9], "RPBE": [-0.01, 0.19, 10.5, 10.8, 11.1], "bonds_at_the_saddle": "Cl–Si 3.58 Å", "log10_prefactor": 12.5}, {"step": "SiCl* → Cl* + Si*", "rev-vdW-DF2": [0.03, 0.09, 11.6, 11.8, 11.9], "r²SCAN+rVV10": [-0.03, 0.1, 11.5, 11.7, 11.8], "optB88-vdW": [0.04, 0.09, 11.7, 11.8, 11.9], "RPBE": [-0.03, 0.09, 11.7, 11.8, 11.9], "bonds_at_the_saddle": "Si–Cl 3.07 Å", "log10_prefactor": 12.6}, {"step": "Co2Si(s) + Si* → 2 CoSi(s)", "reaction_energy_eV": {"rev-vdW-DF2": -0.94, "r²SCAN+rVV10": -0.9, "optB88-vdW": -0.84, "RPBE": -0.96}}]}, {"dose": "H2", "sum": "2 cyclo[CCCHCHCH]* + 5 H2(g) + 4 Cl* → 2 CpH(g) + 4 HCl(g)", "steps": [{"step": "H2(g) → H2*", "times": "5", "rev-vdW-DF2": [-0.66, 0.0, 5.8, 5.7, 5.7], "r²SCAN+rVV10": [-0.83, 0.0, 5.8, 5.7, 5.7], "optB88-vdW": [-0.59, 0.0, 5.8, 5.7, 5.7], "RPBE": [-0.44, 0.0, 5.8, 5.7, 5.7]}, {"step": "H2* → 2 H*", "times": "5", "rev-vdW-DF2": [0.21, 0.43, 9.6, 10.2, 10.7], "r²SCAN+rVV10": [0.26, 0.42, 9.6, 10.3, 10.7], "optB88-vdW": [0.2, 0.46, 9.2, 9.9, 10.4], "RPBE": [0.21, 0.47, 9.1, 9.8, 10.4], "bonds_at_the_saddle": "H–H 1.97 Å", "log10_prefactor": 14.0}, {"step": "cyclo[CCCHCHCH]* + H* → cyclo[CCHCHCHCH]*", "times": "2", "rev-vdW-DF2": [-0.58, 0.15, 11.4, 11.7, 11.9], "r²SCAN+rVV10": [-0.56, 0.13, 11.6, 11.9, 12.1], "optB88-vdW": [-0.7, 0.19, 11.0, 11.4, 11.7], "RPBE": [-0.79, 0.23, 10.6, 11.0, 11.3], "bonds_at_the_saddle": "C–H 1.80 Å", "log10_prefactor": 13.1}, {"step": "cyclo[CCHCHCHCH]* + H* → (Cp)*", "times": "2", "rev-vdW-DF2": [-0.32, 0.8, 5.6, 7.0, 8.0], "r²SCAN+rVV10": [-0.24, 0.79, 5.6, 7.0, 8.0], "optB88-vdW": [-0.4, 0.93, 4.2, 5.8, 7.0], "RPBE": [-0.44, 1.02, 3.2, 5.0, 6.3], "bonds_at_the_saddle": "C–H 1.81 Å", "log10_prefactor": 14.0}, {"step": "(Cp)* + H* → CpH*", "times": "2", "rev-vdW-DF2": [-0.14, 0.53, 7.3, 8.3, 9.0], "r²SCAN+rVV10": [-0.14, 0.51, 7.5, 8.5, 9.2], "optB88-vdW": [-0.1, 0.58, 6.8, 7.9, 8.7], "RPBE": [-0.08, 0.54, 7.3, 8.3, 9.0], "bonds_at_the_saddle": "C–H 1.67 Å", "log10_prefactor": 13.0}, {"step": "CpH* → CpH(g)", "times": "2", "rev-vdW-DF2": [1.57, 1.57, 2.5, 5.3, 7.2], "r²SCAN+rVV10": [1.76, 1.76, 0.5, 3.6, 5.7], "optB88-vdW": [1.49, 1.49, 3.4, 6.0, 7.8], "RPBE": [0.34, 0.34, 13.0, 13.1, 13.1], "log10_prefactor": 19.1}, {"step": "Cl* + H* → HCl*", "times": "4", "rev-vdW-DF2": [0.93, 1.02, 3.5, 5.3, 6.6], "r²SCAN+rVV10": [0.99, 1.09, 2.8, 4.8, 6.1], "optB88-vdW": [0.93, 1.06, 3.1, 5.0, 6.3], "RPBE": [0.89, 1.0, 3.7, 5.5, 6.8], "bonds_at_the_saddle": "Cl–H 1.53 Å", "log10_prefactor": 14.3}, {"step": "HCl* → HCl(g)", "times": "4", "rev-vdW-DF2": [0.47, 0.47, 10.0, 10.7, 11.2], "r²SCAN+rVV10": [0.57, 0.57, 8.9, 9.8, 10.4], "optB88-vdW": [0.47, 0.47, 10.0, 10.7, 11.2], "RPBE": [0.04, 0.04, 13.0, 13.1, 13.1], "log10_prefactor": 14.8}]}]}, "competing_reactions": {"fastest_steps_of_each_reactant_and_ligand": {"CoCp2*": [{"step": "CoCp2* → Co(cyclo[CCHCHCHCH])(Cp)* + H*", "values": "as above"}, {"step": "CoCp2* → CoCp2(g)", "rev-vdW-DF2": [1.41, 1.41, 4.1, 6.5, 8.2], "r²SCAN+rVV10": [1.33, 1.33, 4.9, 7.2, 8.7], "optB88-vdW": [1.4, 1.4, 4.2, 6.5, 8.2], "RPBE": [0.28, 0.28, 13.0, 13.1, 13.1], "log10_prefactor": 18.9}, {"step": "CoCp2* → Co(Cp)* + (Cp)*", "note": "Its top isn't a converged saddle, but is held where a learned potential's was.", "rev-vdW-DF2": [-1.9, 1.27, 0.0, 2.3, 3.9], "r²SCAN+rVV10": [-2.03, 1.4, -1.3, 1.2, 3.0], "optB88-vdW": [-1.87, 1.21, 0.8, 2.9, 4.4], "RPBE": [-1.21, 1.55, -2.9, -0.1, 1.9], "log10_prefactor": 13.5}], "SiCl4*": [{"step": "SiCl4* → SiCl4(g)", "rev-vdW-DF2": [0.63, 0.63, 9.9, 10.9, 11.5], "r²SCAN+rVV10": [0.74, 0.74, 8.7, 9.9, 10.7], "optB88-vdW": [0.71, 0.71, 9.0, 10.2, 10.9], "RPBE": [-0.26, 0.0, 13.0, 13.1, 13.1], "log10_prefactor": 16.4}, {"step": "SiCl4* → SiCl3* + Cl*", "values": "as above"}], "H2*": [{"step": "H2* → 2 H*", "values": "as above"}, {"step": "H2* → H2(g)", "values": "as above"}], "(Cp)*": [{"step": "(Cp)* → cyclo[CCHCHCHCH]* + H*", "rev-vdW-DF2": [0.32, 1.12, 2.5, 4.3, 5.6], "r²SCAN+rVV10": [0.24, 1.03, 3.4, 5.1, 6.2], "optB88-vdW": [0.4, 1.32, 0.3, 2.5, 4.0], "RPBE": [0.44, 1.47, -1.2, 1.2, 3.0], "bonds_at_the_saddle": "C–H 1.81 Å", "log10_prefactor": 14.1}, {"step": "(Cp)* → CHCHCHCHCH*", "rev-vdW-DF2": [0.24, 1.07, 2.2, 4.1, 5.4], "r²SCAN+rVV10": [0.14, 1.08, 2.1, 4.0, 5.4], "optB88-vdW": [0.25, 1.09, 2.0, 3.9, 5.3], "RPBE": [0.38, 1.15, 1.4, 3.4, 4.8], "bonds_at_the_saddle": "C–C 2.30 Å", "log10_prefactor": 13.5}]}, "the_precursor_alone": {"about": "One dose and purge of the precursor on the clean face at 400 °C, in rev-vdW-DF2's simulation.", "gases_given_off_less_taken_up_per_nm2": {"H2(g)": 4.0, "CoCp2(g)": -1.8, "C2H2(g)": 1.1}, "left_on_each_nm2": {"CHCHC*": 2.5, "C2*": 1.8, "cyclo[CCCHCHCH]*": 0.45, "CHCHCCCH*": 0.39, "CHCHCHC*": 0.16}, "one_of_its_routes": "CoSi(s) + CoCp2(g) → Co2Si(s) + 2 cyclo[CCCHCHCH]* + 2 H2(g)", "steps": [{"step": "CoCp2(g) → CoCp2*", "values": "as above"}, {"step": "CoCp2* → Co(cyclo[CCHCHCHCH])(Cp)* + H*", "values": "as above"}, {"step": "Co(cyclo[CCHCHCHCH])(Cp)* → Co(Cp)* + cyclo[CCHCHCHCH]*", "values": "as above"}, {"step": "Co(Cp)* → Co(cyclo[CCHCHCHCH])* + H*", "values": "as above"}, {"step": "Co(cyclo[CCHCHCHCH])* → Co* + cyclo[CCHCHCHCH]*", "values": "as above"}, {"step": "cyclo[CCHCHCHCH]* → cyclo[CCCHCHCH]* + H*", "times": "2", "values": "as above"}, {"step": "2 H* → H2*", "times": "2", "values": "as above"}, {"step": "H2* → H2(g)", "times": "2", "values": "as above"}, {"step": "Co* → Co(s)", "values": "as above"}, {"step": "2 CoSi(s) → Co2Si(s) + Si*", "values": "as above"}, {"step": "Co(s) + Si* → CoSi(s)", "values": "as above"}]}, "by_thermodynamics": {"about": "Each reactant's most favourable overall reaction by itself or with the film, whatever its rate, among the calculated solids and this network's gases, by rev-vdW-DF2's free energy at 300 °C.", "CoCp2": {"reaction": "CoSi(s) + CoCp2(g) → Co2Si(s) + 15/2 C(s) + 5/2 CH4(g)", "electronic energy, and free energy at 200, 300 and 400 °C with each gas at 1 bar, in eV": {"rev-vdW-DF2": [-5.13, -5.8, -5.93, -6.04], "r²SCAN+rVV10": [-5.13, -5.8, -5.93, -6.04], "optB88-vdW": [-5.28, -5.94, -6.07, -6.19], "RPBE": [-4.04, -4.71, -4.84, -4.95]}, "agreement": "The functionals agree on the sign at 300 °C, where they differ by up to 1.23 eV, or 22% of its mean size."}, "SiCl4": "none", "H2": "none"}, "decomposition_in_the_gas": {"method": "Single points in Gaussian bases in our DFT code, on PBE0-D3(BJ) structures, for the single steps that a search with the learned potential OrbMol-v2 found likeliest. Saddles have transition-state theory's rates, and bonds that break without one a ceiling, from rejoining at every collision. The rates are for 10 Pa of the vapour in 100 Pa of N2, and are forward ones alone, so less is lost where the products rejoin. Surfaces, chains and routes of several steps aren't counted, and can be far faster. Against 5 measured rates of silanes' and aluminium alkyls' eliminations at high pressure, the rates were off by a mean factor of 18.1 in ωB97M-V, 19.8 in PBE0-D3(BJ) and 86.0 in r²SCAN-D4. As free-energy barriers, in ωB97M-V, 8 differences between them of over 0.2 eV (0.68 on average) were 29% off, and 100% had the right sign. So ωB97M-V missed our pass mark (tenfold, with differences under 50% off and 85% right in sign). No transition metal's rate was checked, nor the slowing at low pressure. These rates aren't in the simulation.", "CoCp2": {"fastest_at_400_°C": "CoCp2 → CoCp + Cp", "doubts": ["Some of these results are doubtful; see the notes after them."], "log10 of a ceiling on the calculated channels' forward rate per second at 200, 300 and 400 °C": {"ωB97M-V": [-18.3, -11.6, -6.9], "PBE0-D3(BJ)": [-18.1, -11.4, -6.7], "r²SCAN-D4": [-22.8, -15.3, -10.0], "ωB97M(2)": [-30.3, -21.5, -15.3], "CCSD(T)": [-26.1, -18.1, -12.4]}, "notes_on_the_results": {"doubts": ["ωB97M-V's energy of CoCp2 → CoCp + Cp is 71 kJ/mol below CCSD(T)'s 435 (both electronic), so the main value is unsure.", "The energy of CoCp2 → CoCp + Cp by ωB97M(2) lies 68 kJ/mol outside the other functionals' 361 to 404 (all electronic). Either side may be wrong."]}}, "SiCl4": {"fastest_at_400_°C": "SiCl4 → SiCl3 + Cl", "log10 of a ceiling on the calculated channels' forward rate per second at 200, 300 and 400 °C": {"ωB97M-V": [-33.7, -25.2, -19.3], "PBE0-D3(BJ)": [-31.8, -23.6, -18.0], "r²SCAN-D4": [-31.6, -23.5, -17.9], "ωB97M(2)": [-33.3, -24.9, -19.1], "CCSD(T)": [-32.7, -24.4, -18.6]}}, "H2": {"fastest_at_400_°C": "H2 → 2 H", "log10 of a ceiling on the calculated channels' forward rate per second at 200, 300 and 400 °C": {"ωB97M-V": [-39.8, -31.6, -25.8], "PBE0-D3(BJ)": [-38.0, -30.1, -24.5], "r²SCAN-D4": [-39.4, -31.3, -25.6], "ωB97M(2)": [-39.8, -31.6, -25.8], "CCSD(T)": [-40.2, -31.9, -26.1]}}}}, "simulated_growth": {"about": "Simulated every 25 °C. Growth is the metal's atoms a nm² in the last cycle, and counts from 0.15. It's unlimited, as in chemical vapour deposition, if it's over 30 or if a dose of the precursor by itself still deposits over a quarter as much after 200 to 1,900 s of it, on the shared steps, which lack any traps or routes that this cycle's add. That deposit may then still be changing, by tenfold or more. What one reactant deposits otherwise is named at about that share, and etching is a net loss of the metal. Such rates assume an endless supply of gas. Self-limited growth needn't be saturated, since the cycle may clear the residues that stop a reactant by itself. A window is where growth is self-limited, the metal's share of the deposit is within 9 at.% of the film's, the precursor doesn't go on depositing with its residues, and no foreign solid is named. One is named only if it's favoured at the end of every dose (in unlimited growth, of the precursor's), among the elements and the incomplete set of compounds, nearly all binary, that were calculated. The face also has to hold over one atom a nm² of each of its foreign elements, even if only in whole ligands, so a solid may be favoured within a window too. Of several, the one that gains most for each of its atoms is named, though another may be more stable. Wherever growth passed those tests as self-limited, up to five cycles were also run with the precursor's dose 100 times as long, and likewise with that of any co-reactant with Al or Zn. The precursor's part of a deposit is its metal, and that co-reactant's is all the rest. Unless that part was then under 4.5 atoms a nm², or under 7.5 times the usual growth, whole runs followed with the dose 10 and 100 times as long, and one that swings gives its mean. A rise from one length to the next is steep if each usual dose's length adds over 0.15 atoms a nm², and over a quarter of the usual growth. Growth doesn't count as self-limited where that part passes 45 atoms a nm² (80 for the precursor on a metal, with a co-reactant of Si or B, or with one of Al or Zn where the precursor alone deposits under 0.15) with or after a steep rise, even if it then levels off. Where the hundredfold dose gave under 45, but over 13.5 and over 22.5 times the usual growth, a dose 1,000 times as long was run too, which counts only if its own rise is steep. All those runs start from the clean face, which a longer dose can poison sooner, so a rise can be missed. The amounts are given up to 400 °C, and not for the further runs. All four functionals put every checked deposition from a halide, a carbonyl or RuO4 too far uphill, by about half of its enthalpy's mean size, so a lack of growth, or etching, may be false even where they agree.", "doubt": "At 400 to 475 °C in rev-vdW-DF2; 350 to 400 °C in optB88-vdW the deposit's ratio of Si to Co is over an eighth off 1, so some or all of it is another silicide or the metal, though it counts as CoSi. Any metal from the precursor by itself grows at this compound face's rates, though it would soon cover the face, so such growth may be false. The precursor's carbon has no sink in the model's main runs, so any that stays shuts the face, and limits the growth by assumption. A lack of deposition by the precursor alone, or a window's upper end, is therefore no sign that it's stable. In the other limit, if its carbon can also become graphite with no barrier, which may be too easy, the precursor alone first goes on depositing at 400 °C in rev-vdW-DF2. Only bare C atoms and chains become graphite, so any other fragments can jam the face, and delay that by over 100 K. Whether rev-vdW-DF2 has a window rests on which adsorbates are assumed to crowd each other.", "rev-vdW-DF2": {"outcomes": {"50 to 250 °C": "no growth of CoSi", "275 to 300 °C": "no growth of CoSi, with solid SiC favoured", "325 °C": "self-limited growth, with solid SiC favoured", "350 to 475 °C": "self-limited growth", "500 to 625 °C": "self-limited growth, off the film's composition", "650 °C": "etching"}, "°C": [100, 150, 200, 250, 300, 350, 400], "Co in a cycle": [0, 0, 0, 0, 0.13, 1.2, 1.8], "Si in a cycle": [0, 0.015, 0, 0.0056, 0.21, 1.2, 1.6], "Co from the precursor alone, with no sink for its carbon": [0, 0, 0, 0, 0.014, 0, 0], "Co from the precursor alone, if its residues can form solids, and its carbon graphite, with no barrier": [0, 0, 0, 0, 0.018, 0, 2.2], "still_changing_in_the_last_cycle": "125 to 150 °C", "C left in broken ligands by its first dose": [9.6, 10, 13, 17, 17, 16, 16], "at_300_°C_where_the_cycles_give_no_growth": {"left_on_each_nm2": {"Si*": 13, "Co(cyclo[CCHCHCHCH])*": 2.8, "CHCHC*": 0.1}, "most_limiting_step": "Co(cyclo[CCHCHCHCH])* → Co* + cyclo[CCHCHCHCH]*, in the dose and purge of SiCl4. Its barrier on the bare face is 2.02 eV. Made ten times faster both ways, it raises the growth a few cycles later from 0.13 to 0.77, the most of 24 tried that pile up no residue. Over the last 20 of 200 more cycles the mean growth is 0.77 with that haste, and 0.13 without. It makes a bare adatom, which real growth may not need."}}, "r²SCAN+rVV10": {"outcomes": {"50 to 350 °C": "no growth of CoSi", "425 to 550 °C": "self-limited growth", "575 °C": "no growth of CoSi", "600 to 625 °C": "etching", "650 °C": "etching; a dose converts or removes nearly all of the main solid within reach, so the amounts may depend on that assumed depth"}, "°C": [100, 150, 200, 250, 300, 350, 400], "Co in a cycle": [0, 0, 0, 0, 0], "Si in a cycle": [0.0056, 0.022, 0, 0, 0], "Co from the precursor alone, with no sink for its carbon": [0, 0, 0, 0, 0, 0, 0.021], "Co from the precursor alone, if its residues can form solids, and its carbon graphite, with no barrier": [0, 0, 0, 0, 0, 0, 0.018], "still_changing_in_the_last_cycle": "175 to 200 °C", "C left in broken ligands by its first dose": [9.5, 9.5, 11, 15, 16, 16, 16], "at_375_°C_where_the_cycles_give_no_growth": {"most_limiting_step": "Co(cyclo[CCHCHCHCH])* → Co* + cyclo[CCHCHCHCH]*, in the dose and purge of SiCl4. Its barrier on the bare face is 2.31 eV. Made ten times faster both ways, it raises the growth a few cycles later from 0.1 to 0.66, the most of 24 tried that pile up no residue. Over the last 20 of 200 more cycles the mean growth is 0.66 with that haste, and 0.1 without. It makes a bare adatom, which real growth may not need."}}, "optB88-vdW": {"outcomes": {"50 to 75 °C": "no growth of CoSi", "100 to 150 °C": "no growth of CoSi, with solid C favoured", "175 to 225 °C": "no growth of CoSi", "250 °C": "no growth of CoSi, with solid SiC favoured", "275 °C": "self-limited growth, off the film's composition, with solid SiC favoured", "300 °C": "self-limited growth, with solid SiC favoured", "325 to 400 °C": "self-limited growth", "425 to 625 °C": "self-limited growth, off the film's composition", "650 °C": "etching"}, "°C": [100, 150, 200, 250, 300, 350, 400], "Co in a cycle": [0, 0, 0, 0.024, 0.64, 1.9, 2.2], "Si in a cycle": [0, 0, 0, 0.046, 0.65, 1.6, 1.5], "Co from the precursor alone, with no sink for its carbon": [0, 0, 0, 0, 0.019, 0, 0.022], "Co from the precursor alone, if its residues can form solids, and its carbon graphite, with no barrier": [0, 0, 0, 0, 0.024, 0, 2.7], "still_changing_in_the_last_cycle": "200 to 225 °C", "C left in broken ligands by its first dose": [9.3, 8.7, 16, 16, 16, 16], "at_250_°C_where_the_cycles_give_no_growth": {"left_on_each_nm2": {"Si*": 13, "Co(Cp)*": 0.25}, "most_limiting_step": "Co(cyclo[CCHCHCHCH])* → Co* + cyclo[CCHCHCHCH]*, in the dose and purge of SiCl4. Its barrier on the bare face is 1.92 eV. Made ten times faster both ways, it raises the growth a few cycles later from 0.024 to 0.18, the most of 27 tried that pile up no residue. Over the last 20 of 200 more cycles the mean growth is 0.18 with that haste, and 0.024 without. It makes a bare adatom, which real growth may not need."}}, "RPBE": {"outcomes": {"50 to 650 °C": "no growth of CoSi"}, "°C": [100, 150, 200, 250, 300, 350, 400], "Co in a cycle": [0, 0, 0, 0.03, 0.042, 0.054, 0.057], "Si in a cycle": [0, 0, 0, 0, 0, 0, 0], "Co from the precursor alone, with no sink for its carbon": [0, 0, 0, 0.0069, 0.0078, 0.009, 0.0097], "Co from the precursor alone, if its residues can form solids, and its carbon graphite, with no barrier": [0, 0, 0, 0.015, 0.018, 0.053, 0.069], "still_changing_in_the_last_cycle": "400 to 525 °C", "C left in broken ligands by its first dose": [0.073, 0.12, 0.23, 0.34, 0.44, 0.49, 0.55], "at_400_°C_where_the_cycles_give_no_growth": {"left_on_each_nm2": {"Co*": 0.19}, "most_limiting_step": "CoCp2* → Co(cyclo[CCHCHCHCH])(Cp)* + H*, in the dose and purge of CoCp2. Its barrier on the bare face is 0.39 eV. Made ten times faster both ways, it raises the growth a few cycles later from 0.063 to 0.35, the most of 15 tried that pile up no residue. Over the last 20 of 200 more cycles the mean growth is 0.35 with that haste, and 0.066 without."}}, "rev-vdW-DF2, if every adsorbate crowds every other": {"50 °C": "no growth of CoSi", "75 to 200 °C": "no growth of CoSi, with solid C favoured", "225 to 250 °C": "no growth of CoSi", "275 °C": "no growth of CoSi, with solid C favoured", "300 °C": "no growth of CoSi", "325 to 450 °C": "self-limited growth, off the film's composition", "475 to 500 °C": "self-limited growth, off the film's composition; the precursor by itself deposits more if its residues can form Co3C (which is unstable to its elements at 300 °C, and so stands for an impure film)", "525 to 550 °C": "growth, off the film's composition; the deposit rises steeply with a longer dose of CoCp2, to several layers; the precursor by itself deposits more if its residues can form Co3C (which is unstable to its elements at 300 °C, and so stands for an impure film)", "575 to 650 °C": "self-limited growth, off the film's composition; the precursor by itself deposits more if its residues can form Co3C (which is unstable to its elements at 300 °C, and so stands for an impure film)"}, "rev-vdW-DF2, if a metal atom can join or leave the film with one halogen, as at a kink": {"50 to 250 °C": "no growth of CoSi", "275 to 300 °C": "no growth of CoSi, with solid SiC favoured", "325 °C": "self-limited growth, with solid SiC favoured", "350 to 475 °C": "self-limited growth", "500 to 625 °C": "self-limited growth, off the film's composition", "650 °C": "etching"}}, "one_simulated_cycle": {"about": "Cycle 36 of rev-vdW-DF2's simulation at 375 °C, on each nm². Only the largest amounts are given.", "doses": [{"dose": "CoCp2", "gases_given_off_less_taken_up": {"H2(g)": 3.6, "CoCp2(g)": -1.7, "C2H2(g)": 0.54}, "left_after_its_purge": {"CHCHC*": 1.7, "C2*": 1.3, "cyclo[CCCHCHCH]*": 0.66, "CHCHCCCH*": 0.56, "Co(cyclo[CCHCHCHCH])*": 0.43}, "change_in_solids": {"CoSi(s)": -1.3, "Co2Si(s)": 1.3}}, {"dose": "SiCl4", "gases_given_off_less_taken_up": {"SiCl4(g)": -1.6, "HCl(g)": 1.2, "C2H2(g)": 0.14, "CoCp2(g)": 0.021, "H2(g)": 0.018, "SiCl2(g)": 0.016}, "left_after_its_purge": {"Cl*": 4.7, "CHCHC*": 2.9, "C2*": 2.3, "CoCl2*": 0.3, "cyclo[CCCHCHCH]*": 0.25, "CHCHCCCH*": 0.21}, "change_in_solids": {"CoSi(s)": 3.1, "Co2Si(s)": -1.5}}, {"dose": "H2", "gases_given_off_less_taken_up": {"H2(g)": -10, "HCl(g)": 5.3, "CpH(g)": 2.7, "CH4(g)": 0.8, "C2H4(g)": 0.59, "C2H2(g)": 0.042, "CoCp2(g)": 0.017}, "left_after_its_purge": {}, "change_in_solids": {"CoSi(s)": -0.3, "Co2Si(s)": 0.3}}]}, "simulated_window_up_to_400_°C": {"rev-vdW-DF2": "350 to 400 °C", "optB88-vdW": "325 to 400 °C", "RPBE": "none", "rev-vdW-DF2, if every adsorbate crowds every other": "none", "rev-vdW-DF2, if a metal atom can join or leave the film with one halogen, as at a kink": "350 to 400 °C", "what the precursor's own deposition leaves of each window if its carbon can also become graphite with no barrier": {"rev-vdW-DF2": "350 to 375 °C", "optB88-vdW": "325 to 350 °C"}, "caveat": "Within rev-vdW-DF2's window, a long dose of the precursor by itself favours solid C. It might go on decomposing on that solid, which the model can't show, so a real window may end far lower.", "solids_within_a_cycle": "At 375 °C rev-vdW-DF2 favours solid C after CoCp2, by 1.17 eV an atom; and C after SiCl4, by 1.31 eV an atom. The model keeps such atoms on top, for another dose to remove, so a real film may be less pure, or that solid.", "self-limited growth, without the window's other conditions": {"rev-vdW-DF2": "325 to 400 °C", "optB88-vdW": "275 to 400 °C", "RPBE": "none"}}}